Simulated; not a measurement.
{"formula": "ScCu2Au", "space_group": "Pmmn", "property": "Mössbauer parameters", "of": {"nucleus": "197Au"}, "method": {"name": "r²SCAN", "program": "dft", "known_error": "Those of linear gold(I) were 11 to 38% too small, and those of square-planar gold(III) up to 1.9 mm/s off, most of all where the measured one is near zero."}, "notes": ["Spin–orbit coupling is left out, which can move the gradients at and beside Au. In our tests it moved some heavy elements' by next to nothing, and Bi's in Bi₂Se₃ by over half.", "Where the asymmetry is near 1, the signs and Vzz's axis say little.", "The line was fitted to shifts from −1.47 to +2.45 mm/s, so one outside that range may be further off."], "structure": {"origin_choice": 2, "cell": {"a": 4.559, "b": 5.638, "c": 4.728}, "sites": [["Sc", "2a", 0.25, 0.25, 0.1595], ["Cu", "4e", 0.25, 0.5046, 0.6585], ["Au", "2b", 0.25, 0.75, 0.1817]], "relaxed_in": "r²SCAN", "starting_structure": "a calculated one from the Open Quantum Materials Database"}, "values": {"sites": {"Au": {"isomer_shift_mm_per_s": null, "quadrupole_splitting_mm_per_s": -1.44, "Vzz_1e21_V_per_m2": -12.0, "asymmetry": 0.9, "Vzz_axis": "along c"}}}, "ground_state": {"method": "r²SCAN", "program": "dft", "energy_above_hull_meV_per_atom": 65, "magnetic_order": "none"}, "notes_on_the_results": {"notes": ["The parameters are for atoms at rest. Velocities are for the γ ray of 77.3 keV. The splitting has the sign of eQVzz, for the ground level's tabulated quadrupole moment Q of +547 mb (Stone, IAEA, INDC(NDS)-0833, 2021).", "At Au the isomer shift comes out as +4.58 mm/s.", "By Löwdin's projections in the DFT code, Au's d orbitals hold 9.62 electrons, and dxy + dx²−y² − (dxz + dyz)/2 − dz² is −0.01, with z along the axis of Vzz. These counts move charge from anions to cations, so they compare only between sites with like neighbours, and to about 0.03 electron. A positive imbalance makes Vzz more positive, but uneven p orbitals, which aren't counted, often outweigh it.", "The isomer shift is against a source in Pt, from the density at the nucleus by a straight line that is fitted to the measured shifts of 12 sites. It misses those by nearly a fifth of their range, so the shift isn't given as a value."]}, "run_times": {"this_property": ["r²SCAN single point with electric field gradients (8 atoms, 3,380 k-points): 2.4 min on 4 vCPUs (Intel Xeon).", "r²SCAN single point with electric field gradients on a coarser k-mesh as a check (8 atoms, 1,440 k-points): 1.8 min on 4 vCPUs (Intel Xeon).", "r²SCAN single point (8 atoms, 756 k-points): 52 s on 4 vCPUs (Intel Xeon).", "Together these used 20 vCPU-minutes."]}}